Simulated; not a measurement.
{"formula": "BaWO4", "space_group": "P2_1/c", "property": "point defect", "of": {"defect": "C on O's site", "site": ["O", "4e", 0.2235, 0.7264, 0.5465]}, "method": {"name": "r²SCAN supercell at one k-point, searched from several starting structures in PBEsol, relaxed in VASP, given its energies by single points in our DFT code, corrected for its size, and set against HSE06's band edges", "program": "VASP 6.6.1 for the supercells' structures, with our DFT code for their energies, our DFT code for the band edges and the permittivity, and pydefect 0.10.1 for the correction", "known_error": "Twenty-four acceptors' levels were 0.26 eV from measured ones on average, and mostly too deep; formation energies were 0.5 eV off for Schottky and Frenkel pairs, nearly all in halides, and a like calculation of neutral oxygen vacancies was 0.8 eV off. All those tests but the oxygen vacancies' had VASP's energies for the supercells, and not our DFT code's. The cells weren't relaxed again in our DFT code, which would usually change the energies only slightly. A capture's relaxation and emission peak are more sensitive to that."}, "notes": ["The remaining notes are on the crystal's structure and ground state.", "A real form can lie above another if it is made at high pressure or temperature. DFT can also misrank two forms, as r²SCAN puts rutile above anatase, and hcp Co above bcc.", "In a wide-gap oxide of Ti, V, Nb, Ta, Mo or W, the gap in r²SCAN is typically 0 to 15% below the measured edge of absorption, by our tests."], "caution": "Some of these results are doubtful; see the notes after them.", "structure": {"cell": {"a": 7.513, "b": 7.168, "c": 14.758, "beta": 116.23}, "sites": [["Ba", "4e", -0.0002, 0.1539, 0.1574], ["Ba", "4e", 0.4969, 0.5633, 0.8536], ["W", "4e", 0.0112, 0.1563, 0.4186], ["W", "4e", 0.4269, 0.5546, 0.5838], ["O", "4e", 0.1237, 0.0736, 0.5746], ["O", "4e", 0.1437, 0.7515, 0.7056], ["O", "4e", 0.1606, 0.1358, 0.974], ["O", "4e", 0.1779, 0.0232, 0.3875], ["O", "4e", 0.2235, 0.7264, 0.5465], ["O", "4e", 0.3797, 0.0856, 0.1718], ["O", "4e", 0.374, 0.1885, 0.83], ["O", "4e", 0.4223, 0.635, 0.4464]], "relaxed_in": "r²SCAN", "starting_structure": "a calculated one from the Materials Project"}, "values": {"host_band_gap_eV": 5.13, "stable_charges": [4, 2, 1, 0, -2], "further_charges_may_be_stable": true, "transition_levels": [{"charges": "+4/+2", "above_valence_band_eV": 2.65, "below_conduction_band_eV": 2.49}, {"charges": "+2/+1", "above_valence_band_eV": 2.7, "below_conduction_band_eV": 2.44}, {"charges": "+1/0", "above_valence_band_eV": 3.27, "below_conduction_band_eV": 1.86}, {"charges": "0/-2", "above_valence_band_eV": 3.53, "below_conduction_band_eV": 1.6}], "formation_energy_with_fermi_level_at_valence_band_top_eV": {"+4": null, "+3": null, "+2": -1.75, "+1": null, "0": 4.22, "-1": 7.82, "-2": 11.29}, "formation_energy_with_fermi_level_in_mid_gap_eV": null, "growth_for_these_energies": {"favours_the_defect": "most", "chemical_potentials_from_elements_at_0_K_eV": {"C": 0.0, "O": -3.3}, "in_equilibrium_with": ["elemental C", "solid Ba₃W₂O₉ from the Materials Project", "solid WC from the Materials Project"]}, "unpaired_electrons": {"+4": 0, "+2": 0, "+1": null, "0": 0, "-2": 0}}, "ground_state": {"method": "r²SCAN", "program": "our DFT code", "energy_above_hull_meV_per_atom": 35, "magnetic_order": "none"}, "notes_on_the_results": {"notes": ["Charges from +4 to −2 were calculated, in a supercell of 96 atoms whose images lie 10.4 Å apart. There, at one mean-value k-point, away from Γ, VASP relaxed 24 defect structures with PBEsol, and then, with r²SCAN, the best at each charge that the defect held. A relaxation stops, often at its first step in the second functional, once it is predicted to gain under 4 meV more in the first or 8 meV in the second, and that gain is counted. One that runs out of steps may have up to 50 meV left. The size correction (after Kumagai and Oba) uses a static permittivity of 13.5 to 18.4 by axis. Of three sites it is on the one that is lowest at a charge of −2, by 0.01 and 0.21 eV in PBEsol. Its other charges were started only there, and on another site its levels may differ. Of the eight sites that O has, only three were calculated.", "Aligned by the mean electrostatic potential, HSE06's valence-band top lies 0.71 eV below r²SCAN's, and its conduction-band bottom 0.41 eV above r²SCAN's, whose gap is 4.02 eV with the supercell's settings. These values leave out spin–orbit coupling, which narrows the ground state's gap by 0.06 eV. Unless it is said below, a deep level stays put while those edges move, so its depth changes by that edge's shift.", "The formation energies and levels are from single points in our DFT code with r²SCAN, at the same k-point, on the structures that VASP relaxed: the perfect cell's and the defect's at charges of +4, +3, +2, +1, 0, −1 and −2. The elements' energies are our DFT code's too, as the chemical potentials are. The structures, the spins, the orbitals that decide which states count and the relaxation that follows a capture are VASP's. So are r²SCAN's own gap and band edges above, and the energy by which the perfect crystal traps a carrier, which therefore compares only roughly with the energies here.", "The level (+4/+2) takes more than one electron at once, but a charge between may be stable, so a negative U isn't shown. The level (0/−2) takes more than one electron at once, but there the charge −1 lies 0.06 eV higher, so near that a negative U isn't shown.", "At a charge of −2, it has 2 W at 1.85 to 2.00 Å, where O had 2 W at 1.85 to 2.21 Å, and lies 0.3 Å off the site. At a charge of 0, it has 1 O at 1.48 Å and 2 W at 2.01 Å, where O had 2 W at 1.85 to 2.21 Å, and lies 0.6 Å off the site. At a charge of +1, with one unpaired electron and 63% of the atoms' spin on one C and one O, it has 1 O at 1.38 Å and 1 W at 2.05 Å, where O had 2 W at 1.85 to 2.21 Å (of which 1 W is now 2.13 Å away), and lies 0.7 Å off the site, and one O atom has moved 0.7 Å towards the defect's site. At a charge of +2, it has 1 O at 1.27 Å and 1 W at 2.08 Å, where O had 2 W at 1.85 to 2.21 Å (of which 1 W is now 2.27 Å away), and lies 0.8 Å off the site. At a charge of +4, it has 2 O at 1.24 to 1.29 Å and 1 W at 2.08 Å, where O had 2 W at 1.85 to 2.21 Å (of which 1 W is now 3.05 Å away), and lies 1.5 Å off the site, and one O atom has moved 3.1 Å towards the defect's site.", "These numbers aren't settled, and are only for information. In mid-gap the formation energy came out at 3.23 eV.", "O₂ is taken as no richer than at 1000 K and 1 bar, and all else is at 0 K. With the Fermi level near enough to the valence-band top its energy is below zero, so it would form until it had pushed the Fermi level back.", "The size correction reaches 1.7 eV, so the energy at a charge of +4 is less sure. No charge more positive than +4 was calculated, though it may reach one, so a level may be missing, and the formation energy too high. Only the nearest neighbours are listed, so longer bonds may be left out. In such a compound of W, HSE06's gap may be too wide as well as too narrow, and the levels' depths err with it. The edges' error also passes into the formation energies of charged states, and of those with a shallow or localised carrier.", "At one or more charges, the potentials at the distant atoms, on which the correction for the supercell's size is aligned, disagree among themselves. So that correction is unusually uncertain there, and the values that it's likeliest to spoil aren't given.", "With two or more holes, this defect may have a lower structure than the search found, since the atoms around it can then bond or move in more ways than were tried. So the values that this is likeliest to change aren't given, and the others are for the structures that were found.", "The remaining notes are on the crystal's structure and ground state.", "The crystal lies 35 meV per atom above another structure of this formula, one from the Materials Project in space group I4_1/a."]}, "run_times": {"this_property": ["Our DFT code, r²SCAN single point (48 atoms, 18 k-points): 12 s on 16 vCPUs (AMD EPYC).", "Our DFT code, r²SCAN single point, 8 runs (96 atoms, 1 k-point): from 30 s (charged cell) to 1.7 min (spin-polarised, charged cell) on 4 vCPUs (Intel Xeon), summing to 7.6 min.", "Our DFT code, HSE06 single point with band energies (48 atoms, 8 k-points, bands at 1 k-point): 2.3 min on 32 vCPUs (AMD EPYC).", "Our DFT code, r²SCAN single point with band energies (48 atoms, 32 k-points, bands at 4 k-points): 16 s on 16 vCPUs (AMD EPYC).", "Our DFT code, r²SCAN DFPT Γ-point phonons, permittivity and Born charges with their ground state (48 atoms, 18 k-points, further k-points of its own for the field's response): 4.6 min on 16 vCPUs (AMD EPYC).", "pydefect, finite-size charge corrections, 29 runs: 2 to 4 s each on 4 vCPUs, summing to 77 s.", "Its runs, timed or not, include those on the perfect crystal, and any on an element, but not those behind its hull of competing phases."]}}